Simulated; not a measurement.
{"formula": "Nb2VMn5B2", "space_group": "P4/mbm", "property": "electric field gradients and quadrupole couplings", "method": {"name": "r²SCAN", "program": "dft", "known_error": "In our tests on 74 crystals, none a known magnet or with a U, 83 quadrupole couplings lay typically 10% from the measured ones, but small ones can be far off, and in four salts with nearly degenerate d orbitals Fe's Mössbauer splittings were mostly 1.6 to 3 times too large."}, "notes": ["The gradients are for atoms at rest. Vzz is the tensor's principal value of largest size. A coupling is the size of eQVzz/h, for the isotope's tabulated quadrupole moment Q (Stone, IAEA, INDC(NDS)-0833, 2021). A site's number counts its element's sites in the structure's order.", "The gradients are those of the magnetic state, whose order, uneven filling of the orbitals or slight distortion can give a site a gradient or an asymmetry that the structure's symmetry forbids. Where it makes a site's atoms differ, the largest is given. An NQR line leaves out the hyperfine field of that order, which would split it.", "The remaining notes are on the crystal's structure and ground state.", "r²SCAN can give a metal moments that are too large, or that the real one lacks, and can choose the wrong order."], "caution": "Some of these results are doubtful; see the notes after them.", "values": {"sites": {"Nb": {"Vzz_1e21_V_per_m2": 2.96, "asymmetry": 0.98, "isotope": "93Nb", "quadrupole_coupling_size_MHz": 22.9, "highest_NQR_line_MHz": 3.5}, "V": {"Vzz_1e21_V_per_m2": -1.55, "asymmetry": 0.0, "isotope": "51V", "quadrupole_coupling_size_MHz": 1.94, "highest_NQR_line_MHz": 0.416}, "Mn1": {"Vzz_1e21_V_per_m2": 3.95, "asymmetry": 0.34, "isotope": "55Mn", "quadrupole_coupling_size_MHz": 31.5, "highest_NQR_line_MHz": 9.26}, "Mn2": {"Vzz_1e21_V_per_m2": 2.93, "asymmetry": 0.77, "isotope": "55Mn", "quadrupole_coupling_size_MHz": 23.4, "highest_NQR_line_MHz": 6.42}, "B": {"Vzz_1e21_V_per_m2": -0.36, "asymmetry": 0.03, "Vzz_axis": "along c", "isotope": "11B", "quadrupole_coupling_size_MHz": 0.357, "highest_NQR_line_MHz": 0.178}}}, "structure": {"cell": {"a": 8.664, "c": 3.138}, "sites": [["Nb", "4g", 0.1709, 0.6709, 0], ["V", "2a", 0, 0, 0], ["Mn", "2c", 0, 0.5, 0.5], ["Mn", "8j", 0.0677, 0.215, 0.5], ["B", "4g", 0.3773, 0.8773, 0]], "relaxed_in": "r²SCAN", "starting_structure": "a calculated one from the Alexandria database"}, "ground_state": {"method": "r²SCAN", "program": "dft", "energy_above_hull_meV_per_atom": 109, "magnetic_order": "ferrimagnetic"}, "notes_on_the_results": {"notes": ["By Löwdin's projections, B's p orbital along the axis of Vzz holds 0.97 electrons, and the two across it 0.97 each on average. These counts move charge from anions to cations, so they compare only between sites with like neighbours, and to about 0.03 electron. In our tests an imbalance of under 0.2 electron followed the gradient poorly.", "At Nb, V, Mn1 and Mn2, a coarser mesh of k-points may change the gradient by up to a quarter, or by 0.04 × 10²¹ V/m² where it is small.", "Where the asymmetry is near 1, Vzz's sign and axis say little."]}, "run_times": {"this_property": ["r²SCAN single point with electric field gradients, 2 runs (20 atoms, spin-polarised): 66 s (352 k-points) and 2.6 min (792 k-points) on 16 vCPUs (Intel Xeon).", "r²SCAN single point (20 atoms, 352 k-points, spin-polarised): 70 s on 16 vCPUs (Intel Xeon).", "Together these used 78 vCPU-minutes."]}}